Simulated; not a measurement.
{"series": "Ions by the loss of Br from MoClₙBr3, in the gas", "what_changes": "the number of Cl ligands, n", "about": "These values are gathered from the members' own records, and the series may have further members that aren't given here. A pair of members is compared in the methods that have both. The methods disagree on it if two put it in opposite orders, each by more than any stated margin, and it's otherwise too close to tell if one is within that margin. Signs are counted likewise. A percentage is null where the mean size is within the margin. Agreement between methods doesn't show that they're right.", "quantities": [{"quantity": "the threshold at 0 K of dissociative attachment, with the electron on what is lost, in eV", "methods_and_checks": ["A threshold is the least energy that an electron has to bring for the parts at rest, with no barrier or resonance calculated, and a negative one means that the step gives out energy. Single points in PySCF, in a triple-zeta basis with diffuse functions (quadruple zeta for CCSD(T)), on ωB97X-D3(BJ) structures, with a shared spin–orbit shift and, unless the value is vertical, zero-point energy. A member may never have been made. Each ion has the lowest form that any start reached. Other isomers weren't searched for, and may lie lower. Thresholds of attachment aren't checked against measurements."], "members": [{"member": "e⁻ + MoBr3 → MoBr2 + Br⁻", "ωB97M-V": -0.04, "PBE0-D3(BJ)": 0.06, "r²SCAN-D4": 0.1, "B2GP-PLYP-D3(BJ)": 0.19, "CCSD(T)": 0.02}, {"member": "e⁻ + MoClBr3 → MoClBr2 + Br⁻", "ωB97M-V": -0.59, "PBE0-D3(BJ)": -0.38, "r²SCAN-D4": -0.21, "B2GP-PLYP-D3(BJ)": -0.2, "CCSD(T)": -0.47}, {"member": "e⁻ + MoCl2Br3 → MoCl2Br2 + Br⁻", "ωB97M-V": -2.26, "PBE0-D3(BJ)": -2.0, "r²SCAN-D4": -1.89, "B2GP-PLYP-D3(BJ)": -1.72, "CCSD(T)": -2.0}], "agreement": {"margin": 0.05, "all methods": {"on_each_member's_sign": {"agree": 2, "disagree": 0, "too_close_to_tell": 1}, "on_each_pair's_order": {"agree": 3, "disagree": 0}}, "PBE0-D3(BJ) against ωB97M-V": {"on_each_member's_sign": {"agree": 2, "disagree": 0, "too_close_to_tell": 1}, "on_each_pair's_order": {"agree": 3, "disagree": 0}, "mean_difference": 0.19, "mean_absolute_difference_as_percent_of_the_mean_size": 19.7, "mean_absolute_difference_in_changes_between_members_as_percent_of_their_mean_size": 7.2}, "r²SCAN-D4 against ωB97M-V": {"on_each_member's_sign": {"agree": 2, "disagree": 0, "too_close_to_tell": 1}, "on_each_pair's_order": {"agree": 3, "disagree": 0}, "mean_difference": 0.297, "mean_absolute_difference_as_percent_of_the_mean_size": 30.8, "mean_absolute_difference_in_changes_between_members_as_percent_of_their_mean_size": 10.8}, "B2GP-PLYP-D3(BJ) against ωB97M-V": {"on_each_member's_sign": {"agree": 2, "disagree": 0, "too_close_to_tell": 1}, "on_each_pair's_order": {"agree": 3, "disagree": 0}, "mean_difference": 0.387, "mean_absolute_difference_as_percent_of_the_mean_size": 40.1, "mean_absolute_difference_in_changes_between_members_as_percent_of_their_mean_size": 14.0}, "CCSD(T) against ωB97M-V": {"on_each_member's_sign": {"agree": 2, "disagree": 0, "too_close_to_tell": 1}, "on_each_pair's_order": {"agree": 3, "disagree": 0}, "mean_difference": 0.147, "mean_absolute_difference_as_percent_of_the_mean_size": 15.2, "mean_absolute_difference_in_changes_between_members_as_percent_of_their_mean_size": 9.0}}}, {"quantity": "the threshold at 0 K of dissociative ionisation, in eV", "methods_and_checks": ["A threshold is the least energy that an electron has to bring for the parts at rest, with no barrier or resonance calculated, and a negative one means that the step gives out energy. Single points in PySCF, in a triple-zeta basis with diffuse functions (quadruple zeta for CCSD(T)), on ωB97X-D3(BJ) structures, with a shared spin–orbit shift and, unless the value is vertical, zero-point energy. A member may never have been made. Each ion has the lowest form that any start reached. Other isomers weren't searched for, and may lie lower. The check that follows covers only the members that are marked as within it. On 16 measured thresholds of dissociative ionisation (of halomethanes, three hydrides and three carbonyls), ωB97M-V is off by a mean of 0.25 eV (2.1%), which passes the limit of 3% that was set beforehand, as do its trends."], "members": [{"member": "e⁻ + MoBr3 → MoBr2⁺ + Br + 2 e⁻", "ωB97M-V": 11.73, "PBE0-D3(BJ)": 11.75, "r²SCAN-D4": 11.73, "B2GP-PLYP-D3(BJ)": 11.74, "CCSD(T)": 11.71}, {"member": "e⁻ + MoClBr3 → MoClBr2⁺ + Br + 2 e⁻", "ωB97M-V": 11.55, "PBE0-D3(BJ)": 11.62, "r²SCAN-D4": 11.65, "B2GP-PLYP-D3(BJ)": 11.61, "CCSD(T)": 11.53}, {"member": "e⁻ + MoCl2Br3 → MoCl2Br2⁺ + Br + 2 e⁻", "ωB97M-V": 9.76, "PBE0-D3(BJ)": 9.84, "r²SCAN-D4": 9.84, "B2GP-PLYP-D3(BJ)": 9.84, "CCSD(T)": 9.82}], "agreement": {"margin": 0.05, "all methods": {"on_each_member's_sign": {"agree": 3, "disagree": 0}, "on_each_pair's_order": {"agree": 3, "disagree": 0}}, "PBE0-D3(BJ) against ωB97M-V": {"on_each_member's_sign": {"agree": 3, "disagree": 0}, "on_each_pair's_order": {"agree": 3, "disagree": 0}, "mean_difference": 0.0567, "mean_absolute_difference_as_percent_of_the_mean_size": 0.5, "mean_absolute_difference_in_changes_between_members_as_percent_of_their_mean_size": 3.0}, "r²SCAN-D4 against ωB97M-V": {"on_each_member's_sign": {"agree": 3, "disagree": 0}, "on_each_pair's_order": {"agree": 3, "disagree": 0}, "mean_difference": 0.06, "mean_absolute_difference_as_percent_of_the_mean_size": 0.5, "mean_absolute_difference_in_changes_between_members_as_percent_of_their_mean_size": 5.1}, "B2GP-PLYP-D3(BJ) against ωB97M-V": {"on_each_member's_sign": {"agree": 3, "disagree": 0}, "on_each_pair's_order": {"agree": 3, "disagree": 0}, "mean_difference": 0.05, "mean_absolute_difference_as_percent_of_the_mean_size": 0.5, "mean_absolute_difference_in_changes_between_members_as_percent_of_their_mean_size": 3.6}, "CCSD(T) against ωB97M-V": {"on_each_member's_sign": {"agree": 3, "disagree": 0}, "on_each_pair's_order": {"agree": 3, "disagree": 0}, "mean_difference": 0.00667, "mean_absolute_difference_as_percent_of_the_mean_size": 0.3, "mean_absolute_difference_in_changes_between_members_as_percent_of_their_mean_size": 4.1}}}, {"quantity": "the threshold at 0 K of dissociative attachment, with the electron on what remains, in eV", "methods_and_checks": ["A threshold is the least energy that an electron has to bring for the parts at rest, with no barrier or resonance calculated, and a negative one means that the step gives out energy. Single points in PySCF, in a triple-zeta basis with diffuse functions (quadruple zeta for CCSD(T)), on ωB97X-D3(BJ) structures, with a shared spin–orbit shift and, unless the value is vertical, zero-point energy. A member may never have been made. Each ion has the lowest form that any start reached. Other isomers weren't searched for, and may lie lower. Thresholds of attachment aren't checked against measurements."], "members": [{"member": "e⁻ + MoBr3 → MoBr2⁻ + Br", "ωB97M-V": 0.6, "PBE0-D3(BJ)": 0.74, "r²SCAN-D4": 0.89, "B2GP-PLYP-D3(BJ)": 0.86, "CCSD(T)": 0.6}, {"member": "e⁻ + MoClBr3 → MoClBr2⁻ + Br", "note": "CCSD(T) is unsure, since its triples move it by 0.64 eV for this value.", "ωB97M-V": -0.06, "PBE0-D3(BJ)": 0.33, "r²SCAN-D4": 0.66, "B2GP-PLYP-D3(BJ)": 0.51, "CCSD(T)": 0.14}, {"member": "e⁻ + MoCl2Br3 → MoCl2Br2⁻ + Br", "note": "ωB97M-V is 0.41 eV from CCSD(T) for this value, so the main value is unsure. CCSD(T) is unsure, since its triples move it by 0.90 eV for this value.", "ωB97M-V": -2.04, "PBE0-D3(BJ)": -1.51, "r²SCAN-D4": -1.16, "B2GP-PLYP-D3(BJ)": -1.16, "CCSD(T)": -1.63}], "agreement": {"margin": 0.05, "all methods": {"on_each_member's_sign": {"agree": 2, "disagree": 1}, "on_each_pair's_order": {"agree": 3, "disagree": 0}}, "PBE0-D3(BJ) against ωB97M-V": {"on_each_member's_sign": {"agree": 2, "disagree": 1}, "on_each_pair's_order": {"agree": 3, "disagree": 0}, "mean_difference": 0.353, "mean_absolute_difference_as_percent_of_the_mean_size": 39.3, "mean_absolute_difference_in_changes_between_members_as_percent_of_their_mean_size": 14.8}, "r²SCAN-D4 against ωB97M-V": {"on_each_member's_sign": {"agree": 2, "disagree": 1}, "on_each_pair's_order": {"agree": 3, "disagree": 0}, "mean_difference": 0.63, "mean_absolute_difference_as_percent_of_the_mean_size": 70.0, "mean_absolute_difference_in_changes_between_members_as_percent_of_their_mean_size": 22.3}, "B2GP-PLYP-D3(BJ) against ωB97M-V": {"on_each_member's_sign": {"agree": 2, "disagree": 1}, "on_each_pair's_order": {"agree": 3, "disagree": 0}, "mean_difference": 0.57, "mean_absolute_difference_as_percent_of_the_mean_size": 63.3, "mean_absolute_difference_in_changes_between_members_as_percent_of_their_mean_size": 23.5}, "CCSD(T) against ωB97M-V": {"on_each_member's_sign": {"agree": 2, "disagree": 1}, "on_each_pair's_order": {"agree": 3, "disagree": 0}, "mean_difference": 0.203, "mean_absolute_difference_as_percent_of_the_mean_size": 22.6, "mean_absolute_difference_in_changes_between_members_as_percent_of_their_mean_size": 15.5}}}]}